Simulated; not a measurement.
{"material": "amorphous SiO₂/largely crystalline HfO₂ with an oxide layer of Tb, at 10.9×10¹⁴ cations/cm²", "family": "thinner and thicker dipole layers between amorphous silica and largely crystalline hafnia", "design": {"dopant": "Tb", "codopant": null, "share": 50, "cations": 12}, "added_cations_1e14_per_cm2": {"Tb": 10.88}, "method": "Learned potentials made this structure. NEP89 quenched the two films, and PET-MAD relaxed them, and then, with every mass set to 25 u, melted the middle of the stack at 5000 K, held it at 3200 K for 4.5 ps, cooled it to 1400 K in 9 ps and then to 100 K, and relaxed it. r²SCAN in our DFT code at 500 eV (PAW, Γ point, dipole correction) then relaxed it for up to 12 steps, towards 0.12 eV/Å. Atoms tagged 0 stayed where the potentials put them, and those tagged 2 moved as one body. The undoped stacks' and crystalline oxides' values were calculated beforehand in our DFT code, with the same PAW files. A threshold shift is the vacuum step of a blank, which is the same stack with a layer of HfO₂, less this stack's. The learned potential is poor for open 4f shells, so it melted Y in place of Tb, and only the DFT relaxation tells the two apart. There Tb is trivalent, with its 4f electrons held in the core, so their levels are left out of the gap. The blank's layer has as many cations as this one. What HSE06 adds to the blank is taken from a blank with eight. No cell was tested for whether bonds still join the silica to the hafnia.", "check_against_measurements": "At this dose the method failed its check. With La, Al and Y, mean shifts from the blank were 0.37 V off, where predicting no shift gives 0.29, though the three came out in the measured order. From the stack with no layer, which wasn't the check's zero, they were 0.20 V off. The measured values were interpolated or scaled from other doses, and the other elements and quantities are unchecked at this one. No measured shift was compared for Tb.", "limits": "There is no silicon channel, gate metal or fixed charge, and the layer was put at the interface by hand. The potentials have no explicit long-range electrostatics. PET-MAD's energies favour large dipoles more than r²SCAN's do, so it probably exaggerates differences between layers. The slab's free faces can set its gap. The melt's height is fixed by an assumed volume for each oxide, which the added thickness mostly repeats.", "note": "This is one small glass. Its step scatters from glass to glass by 0.6 to 1.2 V, depending on the layer, so only the mean of many is a prediction. A state's shares are as our DFT code divides it among the atoms, and another division would give other shares.", "caution": "Some of these results are doubtful; see the notes after them.", "zero_of_the_shifts": "The blank only adds HfO₂ to HfO₂, which should shift nothing, yet its vacuum step lies 0.41 ± 0.05 V from that of the stack with no layer, for an unknown cause. So the zero of these shifts is unsure by about that much, and those from the blank were mostly more negative than the measured ones.", "threshold_shift_of_all_cells_V": {"mean": -0.633, "standard_error": 0.089, "cells": 128, "mean_from_the_stack_with_no_layer": -0.223}, "r2SCAN": {"vacuum_step_hafnia_less_silica_eV": -0.985, "slab_gap_eV": 4.355, "highest_filled_state_shares": {"Si": 0.0, "O": 0.95, "Hf": 0.03, "Tb": 0.02}, "lowest_empty_state_shares": {"Si": 0.0, "O": 0.41, "Hf": 0.58, "Tb": 0.01}, "threshold_shift_V": -0.777, "largest_force_left_eV_per_angstrom": 0.615, "dopants": {"Tb": {"effective_coordination_number": 5.68, "oxygen_bond_angstrom": 2.279, "share_of_its_oxygens_on_Si": 0.33, "share_of_its_oxygens_on_Hf": 0.67}}, "Si_O_Si_bridges": 43, "oxygens_on_one_Si": 10, "O_O_bonds": 0}, "structure_from_the_learned_potentials": {"cell_angstrom": [10.5, 10.5, 31.0], "elements": "Si O O Si O O O O O O O O O O Si O O O O Si O Si O Si O O O Si O O Si O Si Si O O O O O Si O O Si Si Si Si Si O O O O O O Si Si O O O Si Si Si Si O O O O O O Si Si O O O O Hf O O Hf Hf O O Hf O O O O O Hf Hf O O Hf Hf O O Hf O O O O O Hf O O O Hf Hf Hf O O Hf O O O Hf O O O O O O O O Hf O Hf Hf Hf Hf O O O O O O O O Hf Hf Hf Hf O O O Tb O Tb Tb O O Tb O O Tb Tb Tb Tb O O Tb O O Tb O O Tb O O O O O O O Tb", "tags": "100111110011010010000000101011011001100100010100000110010011110011111001221221222221111112221121211121212221121212221122112211212111221212221111111111111111111111111111111111", "positions_angstrom": [[5.576, 5.3, 10.1], [6.033, 1.217, 6.515], [3.886, 8.082, 8.831], [4.206, 4.589, 12.651], [0.58, 9.457, 11.854], [9.262, 6.424, 12.213], [10.407, 0.566, 9.798], [6.398, 3.897, 10.268], [4.447, 2.524, 8.241], [1.002, 2.716, 5.478], [7.076, 6.724, 14.377], [7.223, 1.586, 10.89], [8.086, 0.843, 8.201], [1.401, 7.922, 9.9], [3.244, 1.565, 8.771], [6.092, 9.52, 8.047], [1.194, 6.798, 12.133], [9.304, 9.105, 8.25], [6.905, 5.936, 6.243], [1.547, 9.244, 6.082], [5.449, 5.414, 8.494], [9.769, 4.477, 8.711], [0.288, 3.91, 7.61], [2.596, 6.413, 6.205], [7.353, 10.155, 12.948], [10.462, 9.365, 5.803], [8.269, 9.81, 10.464], [6.982, 0.121, 7.217], [3.618, 5.783, 13.645], [4.241, 5.064, 11.067], [2.14, 1.703, 6.093], [8.352, 3.654, 11.98], [3.776, 6.125, 15.278], [4.805, 9.402, 9.018], [7.857, 9.764, 6.149], [8.858, 3.291, 9.405], [3.053, 8.67, 11.836], [8.753, 5.523, 8.02], [1.642, 5.239, 5.607], [2.849, 1.928, 11.831], [5.622, 3.816, 6.342], [9.032, 7.354, 6.186], [8.516, 5.862, 6.456], [7.9, 0.338, 11.661], [4.952, 2.414, 6.691], [0.238, 0.471, 11.403], [9.152, 8.893, 6.614], [4.192, 6.049, 6.185], [2.104, 0.169, 5.541], [2.278, 7.878, 5.5], [9.487, 4.816, 5.595], [2.868, 2.09, 10.227], [9.385, 0.974, 12.164], [5.515, 5.344, 6.858], [2.284, 7.912, 8.582], [5.159, 9.575, 10.627], [2.138, 6.531, 7.76], [2.01, 1.713, 7.729], [9.035, 10.39, 9.158], [1.581, 8.225, 11.466], [0.037, 5.654, 11.602], [7.736, 3.097, 10.585], [3.814, 0.082, 8.609], [1.738, 9.137, 7.685], [0.006, 5.199, 10.032], [5.626, 4.168, 13.288], [6.413, 6.458, 10.794], [3.207, 3.263, 12.656], [4.344, 9.644, 12.07], [0.465, 4.179, 6.02], [3.65, 2.209, 5.743], [4.955, 9.272, 13.487], [7.308, 10.103, 25.456], [2.06, 3.092, 25.473], [7.468, 8.403, 21.323], [2.061, 10.097, 25.461], [4.504, 6.589, 25.522], [2.198, 8.199, 21.43], [5.933, 3.092, 23.982], [9.748, 3.096, 25.519], [7.308, 3.099, 25.449], [0.688, 10.097, 23.989], [9.75, 6.599, 25.513], [3.337, 3.303, 21.26], [8.693, 6.757, 21.368], [9.02, 1.118, 18.37], [3.579, 8.593, 20.056], [2.096, 1.49, 21.338], [7.565, 4.837, 21.226], [2.06, 6.599, 25.472], [4.504, 3.087, 25.517], [0.69, 3.098, 23.998], [2.12, 4.835, 21.472], [8.591, 2.921, 21.1], [10.073, 4.847, 23.704], [9.524, 8.034, 17.036], [2.097, 8.345, 23.509], [1.422, 10.107, 21.874], [8.164, 6.522, 17.023], [9.117, 1.603, 15.14], [7.345, 8.346, 23.504], [7.36, 5.282, 15.829], [10.071, 8.348, 23.698], [0.856, 3.084, 21.822], [2.1, 4.849, 23.516], [8.603, 8.347, 25.086], [3.352, 1.34, 25.094], [7.95, 1.216, 16.581], [0.807, 6.582, 21.809], [7.346, 4.855, 23.5], [10.044, 10.114, 19.358], [4.503, 10.089, 25.52], [0.569, 6.616, 17.657], [9.75, 10.097, 25.512], [8.6, 1.347, 25.083], [7.343, 1.348, 23.498], [9.954, 7.788, 15.034], [6.23, 6.648, 21.863], [10.072, 1.35, 23.699], [4.817, 1.34, 23.698], [8.689, 10.172, 20.966], [8.95, 4.989, 19.63], [4.822, 4.843, 23.707], [3.352, 8.339, 25.095], [6.154, 10.082, 21.839], [2.04, 4.865, 17.758], [8.6, 4.847, 25.086], [10.131, 6.597, 19.947], [5.934, 10.093, 23.987], [0.829, 1.196, 19.748], [6.167, 3.053, 21.855], [6.155, 4.846, 19.822], [2.096, 1.352, 23.51], [4.82, 8.341, 23.704], [9.092, 8.228, 19.081], [7.31, 6.598, 25.465], [6.341, 8.345, 19.703], [0.691, 6.598, 23.995], [5.939, 6.593, 23.992], [3.355, 4.84, 25.1], [7.392, 1.344, 21.37], [3.344, 6.212, 18.484], [0.491, 9.539, 17.593], [6.346, 1.371, 19.651], [9.658, 2.883, 13.535], [3.318, 1.404, 15.726], [0.401, 5.975, 14.444], [5.035, 10.102, 19.464], [3.478, 1.15, 19.872], [3.612, 7.67, 15.77], [2.368, 1.429, 17.716], [0.936, 3.172, 17.637], [3.35, 6.405, 21.48], [4.377, 10.0, 15.491], [4.93, 2.921, 15.92], [8.011, 8.67, 14.317], [4.95, 6.679, 20.001], [1.26, 1.542, 12.097], [7.086, 3.3, 16.505], [4.943, 3.027, 19.855], [1.113, 4.939, 19.699], [2.321, 5.373, 15.773], [2.382, 8.179, 17.995], [3.69, 9.928, 17.638], [5.072, 5.279, 15.868], [7.286, 5.586, 12.521], [3.679, 3.318, 17.847], [6.014, 0.859, 16.08], [0.954, 8.334, 19.887], [0.471, 4.503, 12.689], [3.781, 0.692, 12.244], [8.22, 9.543, 16.332], [9.047, 4.723, 14.756], [10.043, 3.093, 19.423]]}, "structure_after_r2SCAN": {"cell_angstrom": [10.5, 10.5, 31.0], "elements": "Si O O Si O O O O O O O O O O Si O O O O Si O Si O Si O O O Si O O Si O Si Si O O O O O Si O O Si Si Si Si Si O O O O O O Si Si O O O Si Si Si Si O O O O O O Si Si O O O O Hf O O Hf Hf O O Hf O O O O O Hf Hf O O Hf Hf O O Hf O O O O O Hf O O O Hf Hf Hf O O Hf O O O Hf O O O O O O O O Hf O Hf Hf Hf Hf O O O O O O O O Hf Hf Hf Hf O O O Tb O Tb Tb O O Tb O O Tb Tb Tb Tb O O Tb O O Tb O O Tb O O O O O O O Tb", "tags": "100111110011010010000000101011011001100100010100000110010011110011111001221221222221111112221121211121212221121212221122112211212111221212221111111111111111111111111111111111", "positions_angstrom": [[5.472, 5.331, 10.082], [6.033, 1.217, 6.515], [3.886, 8.082, 8.831], [4.034, 4.493, 12.424], [0.47, 9.381, 11.866], [9.095, 6.321, 12.102], [10.301, 0.546, 9.872], [6.577, 4.155, 10.354], [4.447, 2.524, 8.241], [1.002, 2.716, 5.478], [6.534, 6.634, 14.139], [7.18, 1.64, 10.67], [8.086, 0.843, 8.201], [1.303, 7.884, 9.833], [3.244, 1.565, 8.771], [6.092, 9.52, 8.047], [1.03, 6.768, 12.1], [9.304, 9.105, 8.25], [6.905, 5.936, 6.243], [1.547, 9.244, 6.082], [5.449, 5.414, 8.494], [9.769, 4.477, 8.711], [0.288, 3.91, 7.61], [2.596, 6.413, 6.205], [6.818, 10.476, 12.773], [10.462, 9.365, 5.803], [8.148, 9.809, 10.469], [6.982, 0.121, 7.217], [3.439, 5.799, 13.182], [4.127, 4.752, 10.817], [2.14, 1.703, 6.093], [8.328, 3.507, 12.013], [3.281, 6.201, 14.771], [4.805, 9.402, 9.018], [7.857, 9.764, 6.149], [8.864, 3.278, 9.357], [2.941, 8.61, 11.665], [8.753, 5.523, 8.02], [1.642, 5.239, 5.607], [2.72, 1.776, 11.87], [5.622, 3.816, 6.342], [9.032, 7.354, 6.186], [8.516, 5.862, 6.456], [7.727, 0.42, 11.587], [4.952, 2.414, 6.691], [0.069, 0.396, 11.479], [9.152, 8.893, 6.614], [4.192, 6.049, 6.185], [2.104, 0.169, 5.541], [2.278, 7.878, 5.5], [9.487, 4.816, 5.595], [2.869, 1.933, 10.274], [9.217, 0.87, 12.265], [5.515, 5.344, 6.858], [2.284, 7.912, 8.582], [5.152, 9.592, 10.6], [2.138, 6.531, 7.76], [2.01, 1.713, 7.729], [8.973, 10.362, 9.179], [1.435, 8.156, 11.404], [-0.059, 5.557, 11.634], [7.777, 3.126, 10.552], [3.814, 0.082, 8.609], [1.738, 9.137, 7.685], [0.007, 5.132, 10.049], [5.377, 4.034, 13.216], [5.998, 6.557, 10.919], [3.088, 3.144, 12.638], [4.254, 9.504, 11.945], [0.465, 4.179, 6.02], [3.65, 2.209, 5.743], [4.834, 8.959, 13.32], [6.73, 10.112, 24.565], [1.483, 3.1, 24.582], [6.966, 8.409, 20.442], [1.483, 10.105, 24.57], [3.926, 6.598, 24.631], [1.696, 8.168, 20.579], [5.355, 3.101, 23.091], [9.17, 3.104, 24.628], [6.73, 3.108, 24.558], [0.11, 10.106, 23.099], [9.172, 6.608, 24.622], [2.814, 3.384, 20.275], [8.125, 6.671, 20.676], [8.43, 1.12, 18.24], [3.037, 8.638, 19.228], [1.689, 1.581, 20.505], [6.968, 4.839, 20.418], [1.482, 6.608, 24.581], [3.926, 3.095, 24.626], [0.112, 3.107, 23.108], [1.597, 4.878, 20.6], [8.055, 2.996, 20.463], [9.495, 4.855, 22.813], [8.78, 8.348, 16.604], [1.519, 8.353, 22.619], [0.681, 10.123, 20.856], [7.492, 6.752, 16.722], [8.408, 1.725, 15.242], [6.767, 8.355, 22.614], [6.724, 5.346, 15.67], [9.493, 8.357, 22.807], [0.352, 3.124, 20.953], [1.522, 4.858, 22.626], [8.025, 8.356, 24.196], [2.774, 1.348, 24.204], [7.089, 1.311, 16.548], [0.256, 6.561, 20.983], [6.768, 4.863, 22.61], [9.724, 10.13, 19.099], [3.926, 10.098, 24.629], [-0.108, 6.717, 16.735], [9.172, 10.106, 24.622], [8.022, 1.356, 24.193], [6.766, 1.356, 22.607], [9.066, 8.131, 14.626], [5.66, 6.661, 20.995], [9.494, 1.359, 22.809], [4.239, 1.349, 22.807], [8.224, 10.176, 20.53], [8.348, 4.973, 18.844], [4.244, 4.852, 22.816], [2.774, 8.348, 24.204], [5.604, 10.128, 20.899], [1.494, 4.788, 17.019], [8.022, 4.855, 24.196], [9.508, 6.563, 19.244], [5.356, 10.101, 23.096], [0.44, 1.338, 18.959], [5.581, 3.009, 20.929], [5.618, 4.893, 18.943], [1.518, 1.36, 22.619], [4.242, 8.349, 22.813], [8.503, 8.362, 18.739], [6.732, 6.607, 24.575], [5.808, 8.348, 18.833], [0.113, 6.606, 23.104], [5.361, 6.602, 23.101], [2.778, 4.849, 24.209], [6.927, 1.338, 20.453], [2.662, 6.218, 17.809], [-0.167, 9.693, 17.116], [5.911, 1.367, 18.63], [9.431, 2.876, 13.78], [2.552, 1.508, 14.966], [-0.349, 6.24, 14.406], [4.519, 10.103, 18.535], [3.06, 1.149, 19.11], [2.991, 7.756, 15.154], [1.66, 1.42, 16.973], [0.227, 3.216, 16.751], [2.82, 6.447, 20.694], [3.63, 10.14, 14.843], [4.318, 2.975, 15.164], [6.963, 8.82, 14.134], [4.404, 6.706, 19.146], [1.146, 1.432, 12.104], [6.257, 3.328, 16.337], [4.482, 3.043, 18.872], [0.495, 4.961, 18.884], [1.829, 5.44, 15.139], [1.726, 8.159, 17.2], [2.925, 9.991, 16.884], [4.494, 5.415, 15.566], [7.14, 5.454, 12.441], [2.971, 3.329, 17.1], [5.216, 0.917, 15.662], [0.426, 8.19, 19.086], [0.252, 4.491, 12.816], [3.644, 0.518, 12.376], [7.304, 9.685, 16.177], [8.472, 4.746, 14.664], [9.509, 3.102, 18.776]]}, "notes_on_the_results": {"known_limit": "Where our DFT code holds a lanthanide's 4f shell in the core, it uses pslibrary's PAW files with an added f projector. That projector was set by agreement with VASP, so a repeat in VASP isn't wholly independent. "}, "run_times": ["melt and quench of 2 cells with the learned potential PET-MAD, 64 runs (174 atoms): 2,714 to 5,619 s each on 4 vCPUs (AMD EPYC, Intel Xeon).", "r²SCAN relaxation in our DFT code, 128 runs (174 atoms): 144 to 793 s each on 16 vCPUs (AMD EPYC, Intel Xeon).", "HSE06 single point in our DFT code, 4 runs (174 atoms): 538 to 1,112 s each on 16 vCPUs (AMD EPYC, Intel Xeon)."]}